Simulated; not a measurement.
{"formula": "La6PSe5", "space_group": "C2/m", "property": "Bader charges", "method": {"name": "r²SCAN+rVV10, with Bader's analysis of the density", "program": "our DFT code", "known_error": "In our tests on over 100 crystals, our DFT code's and VASP's mean charges of an element differed by 0.01 e in the median, and by about 0.3 e at most, in perchlorates, where our DFT code's match a calculation with all the electrons."}, "notes": ["A Bader charge is not an oxidation state: in a salt it's usually smaller, and in an alloy it also counts how the atoms share the space.", "Our own script averages the atoms' charges, and gives any maximum of the density on a bond between two like atoms of a non-metal or metalloid to those atoms.", "Electrons between the atoms, as in an electride, count as an atom's unless the density has a maximum there."], "structure": {"cell": {"a": 7.444, "b": 12.905, "c": 7.43, "beta": 109.5}, "sites": [["La", "4i", 0.2416, 0, 0.7574], ["La", "8j", 0.242, 0.1609, 0.242], ["P", "2a", 0, 0, 0], ["Se", "2d", 0, 0.5, 0.5], ["Se", "4g", 0, 0.3334, 0], ["Se", "4h", 0, 0.1694, 0.5]], "relaxed_in": "r²SCAN+rVV10", "starting_structure": "a calculated one from the Alexandria database"}, "values": {"mean_charges_e": {"La": 1.57, "P": -1.97, "Se": -1.49}, "mean_basin_volumes_Å3": {"La": 23.3, "P": 32.0, "Se": 32.9}}, "ground_state": {"method": "r²SCAN+rVV10", "program": "our DFT code", "energy_above_hull_meV_per_atom": 0, "magnetic_order": "none"}, "run_times": {"this_property": ["Our DFT code, r²SCAN+rVV10 single point with Bader charges (12 atoms, 288 k-points): 23 s on 16 vCPUs (AMD EPYC)."]}}